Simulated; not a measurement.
{"series": "the Mo 3d line of Mo that is bonded to ten Mo and one O at an interface, from that of the Mo electrode there, by the stack", "what_changes": "the stack, and the atom's own place and strain", "about": "These values are gathered from the members' own records, and the series may have further members that aren't given here. A pair of members is compared in the methods that have both. The methods disagree on it if two put it in opposite orders, each by more than any stated margin, and it's otherwise too close to tell if one is within that margin. Signs are counted likewise. A percentage is null where the mean size is within the margin. Agreement between methods doesn't show that they're right.", "quantities": [{"quantity": "its shift, in eV", "methods_and_checks": ["XPS binding energies by ΔSCF in VASP 6.6.1, with plane waves to 420 eV and PAW potentials, in the meta-GGA r²SCAN, the meta-GGA LAK and the GGA PBEsol, each self-consistent. A binding energy is the total energy with one core electron taken from one atom, less the ground state's, with the atoms held. The valence electrons relax about the hole. The hole is spherical and has no spin, and the other core electrons are frozen, so there are no multiplets, spin–orbit splittings, satellites or widths. The structures were relaxed beforehand in our DFT code's r²SCAN. The runs have the one k-point (¼, ¼, 0), 0.2 eV of Gaussian smearing and no spin. The electron goes to the Fermi level, so the cell stays neutral. The hole's periodic images are removed by this study's own model of a Gaussian charge between grounded plates, with the oxide's calculated optical permittivity. The metal's electrons screen the hole, partly on its own atom, whose gain is counted in the bands within about 1 eV of the Fermi level. Holes are made only in the metal and within about 5.5 Å of it, since in so small a cell a further one and its images can pull the oxide's conduction band down to the Fermi level. Each binding energy is calculated as a difference from the same line in a gas, and put on an absolute scale by the measured Mo 3d₅/₂ at 233.9 eV in Mo(C₅H₅)₂H₂ (as given in Wiebelhaus, Inorg. Chem.). A shift uses no measured value. Against measurements, this study's HSE06 values (r²SCAN's at metals) were off on average by 0.32 eV (28.4%) in 55 shifts of atoms at interfaces or defects (with the right sign in 50 of the 51 of 0.3 eV or more), 0.33 eV (12.1%) in 16 shifts between layers (with the right sign in 16 of the 16 of 0.3 eV or more) and 0.42 eV (42% of a typical shift of 1 eV) in 38 lines counted from another element's or from a metal's Fermi level. Our marks are 25% with nine right signs in ten for each of the first two groups, and 0.5 eV for the third. By those, the first misses. Without GeO₂'s values, whose miss led us to change Ge's PAW file, the first group was 0.29 eV (26.6%) off, and the first misses. 49 more measured values have no calculated one. A measured peak's assignment to a bonding is itself often inferred, and some were measured on another shell, as Ga's and Ge's 3d. As a test of the frozen core, HSE06's shifts between gas molecules were set against all-electron ΔSCF in PySCF: Mo 3d was, in one shift, 0.33 eV (7%) too large. Each value is one atom's, in one small model, and atoms of one bonding differ by a few tenths of an eV in a glass. The core is frozen but for the hole."], "members": [{"member": "Mo13 in a stack of amorphous Al₂O₃ between Mo(110) electrodes with 6.2 more O per nm², in the electrode's outer plane at interface 2", "r²SCAN": 0.11, "LAK": 0.11, "PBEsol": 0.09}, {"member": "Mo13 in a stack of amorphous Al₂O₃ between Mo(110) electrodes, in the electrode's outer plane at interface 2", "r²SCAN": -0.03, "LAK": -0.04, "PBEsol": -0.04}, {"member": "Mo61 in a stack of monoclinic HfO₂(010) between Mo(110) electrodes with 5.6 more O per nm², in the electrode's outer plane at interface 1", "r²SCAN": -0.18, "LAK": -0.19, "PBEsol": -0.16}, {"member": "Mo71 in a stack of amorphous SiO₂ between Mo(110) electrodes with 1.8 more O per nm², in the electrode's outer plane at interface 1", "r²SCAN": 0.21, "LAK": 0.2, "PBEsol": 0.19}], "agreement": {"margin": 0.1, "all methods": {"on_each_member's_sign": {"agree": 2, "disagree": 0, "too_close_to_tell": 2}, "on_each_pair's_order": {"agree": 5, "disagree": 0, "too_close_to_tell": 1}}, "LAK against r²SCAN": {"on_each_member's_sign": {"agree": 3, "disagree": 0, "too_close_to_tell": 1}, "on_each_pair's_order": {"agree": 5, "disagree": 0, "too_close_to_tell": 1}, "mean_difference": -0.0075, "mean_absolute_difference_as_percent_of_the_mean_size": 5.7, "mean_absolute_difference_in_changes_between_members_as_percent_of_their_mean_size": 2.3}, "PBEsol against r²SCAN": {"on_each_member's_sign": {"agree": 2, "disagree": 0, "too_close_to_tell": 2}, "on_each_pair's_order": {"agree": 5, "disagree": 0, "too_close_to_tell": 1}, "mean_difference": -0.0075, "mean_absolute_difference_as_percent_of_the_mean_size": 13.2, "mean_absolute_difference_in_changes_between_members_as_percent_of_their_mean_size": 9.9}}}]}